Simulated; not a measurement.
{"formula": "K2MoO2S2", "space_group": "C2/c", "property": "effective masses", "method": {"name": "r²SCAN+rVV10 without spin–orbit coupling or phonons, as the bare bands' conductivity masses, averaged over each edge's carriers at 300 K", "program": "The DFT code and BoltzTraP2 26.3.1", "known_error": "In our tests against HSE06 with spin–orbit coupling, r²SCAN's mean masses were 8% off for the electrons of 12 semiconductors and 13% off for the holes of nine, which were mostly too light."}, "notes": ["A carrier's mass is the harmonic mean over directions.", "The distance to the next band is the least at one k-point, among the states within 0.1 eV of the edge.", "Values are capped at 50 mₑ. A heavier mass is only rough, and the interpolation's noise can make it far too light.", "Coordinates of k are in the reciprocal axes of the conventional cell.", "The remaining notes are on the crystal's structure and ground state.", "The gap in r²SCAN+rVV10 is typically 20 to 30% too narrow, by our tests."], "values": {"electron_mass_mₑ": 1.4, "electron_masses_by_direction_mₑ": {"along c": 0.74, "along b": 1.3, "normal to the bc plane": "over 50"}, "electron_density_of_states_mass_mₑ": 3.7, "effective_density_of_conduction_states_at_300_K_per_cm3": 1.8e+20, "conduction_bottom_at": "near k = (0, 0.52, 0)", "distance_to_the_next_conduction_band_eV": 0.38, "hole_mass_mₑ": 1.8, "hole_masses_by_direction_mₑ": {"along c": 1.1, "along b": 1.4, "normal to the bc plane": "over 50"}, "hole_density_of_states_mass_mₑ": 4.6, "effective_density_of_valence_states_at_300_K_per_cm3": 2.5e+20, "valence_top_at": "zone-boundary point k = (1, 0, 0)", "distance_to_the_next_valence_band_eV": 0.47}, "structure": {"cell": {"a": 10.937, "b": 7.058, "c": 9.467, "beta": 120.68}, "sites": [["K", "8f", 0.2066, 0.0541, 0.3345], ["Mo", "4e", 0, 0.5731, 0.25], ["O", "8f", 0.1537, 0.4344, 0.3295], ["S", "8f", 0.0168, 0.24, 0.9475]], "relaxed_in": "r²SCAN+rVV10", "starting_structure": "a calculated one from the Materials Project"}, "ground_state": {"method": "r²SCAN+rVV10", "program": "dft", "energy_above_hull_meV_per_atom": 0, "magnetic_order": "none"}, "notes_on_the_results": {"notes": ["Electrons, whose edge lies at a point near k = (0, 0.52, 0): 0.74 mₑ along c, 1.28 along b and 91 normal to the bc plane, with a harmonic mean of 1.40. Their density-of-states mass, with all bands and valleys, is 3.68 mₑ. At the edge's own wavevector, the next band lies 0.52 eV higher. Among the states within 0.1 eV of the edge, that vertical distance falls to about 0.38 eV.", "Holes, whose edge lies at the zone-boundary point k = (1, 0, 0): 1.13 mₑ along c, 1.36 along b and 660 normal to the bc plane, with a harmonic mean of 1.85. Their density-of-states mass, with all bands and valleys, is 4.60 mₑ. At the edge's own wavevector, the next band lies 0.71 eV lower. Among the states within 0.1 eV of the edge, that vertical distance falls to about 0.47 eV."]}, "run_times": {"this_property": ["r²SCAN+rVV10 single point with band energies, 5 runs (14 atoms, 45 k-points): from 9 s (bands at 55 k-points) to 21 s (bands at 320 k-points) on 16 vCPUs (AMD EPYC), summing to 83 s.", "r²SCAN+rVV10 single point with band energies (14 atoms, 45 k-points, bands at 1 k-point): 10 s on 4 vCPUs (AMD EPYC).", "BoltzTraP2, band interpolation and Boltzmann transport (14 atoms, 5 bands, 555 irreducible k-points): 5 s on 4 vCPUs (Intel Xeon).", "Together these used 23 vCPU-minutes."]}}